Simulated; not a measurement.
{"formula": "C16H12MnN8", "space_group": "C2/c", "property": "refractive index and optical absorption", "method": {"name": "r²SCAN+rVV10 by independent particles, moved to HSE06's gap, without excitons, local fields, phonons or spin–orbit coupling", "program": "dft", "known_error": "We have no test on magnets, and in our tests on 54 other crystals with direct gaps over 1.2 eV, it missed the refractive index measured below the gap by 3% on average."}, "notes": ["In a magnet one shift for all transitions is crude, and those within an ion's own shell, which colour many such crystals, are missing. Local fields would lower the index and the absorption most for light polarised perpendicular to its chains.", "The onsets share the error of HSE06's gap. We have no test on such magnets, and in our tests on 44 magnetic insulators of 3d metals HSE06 missed the measured gap by 0.7 eV on average.", "Coordinates of k are in the reciprocal axes of the conventional cell.", "The remaining notes are on the crystal's structure and ground state.", "Without a U, the gap in r²SCAN+rVV10 of a compound with moments on an open d shell can be several times too narrow.", "r²SCAN+rVV10 can choose the wrong magnetic order, or give one to a crystal that really has none."], "caution": "The crystal's structure or ground state is in some doubt; see the notes after the results.", "structure": {"cell": {"a": 16.595, "b": 9.605, "c": 11.825, "beta": 119.59}, "sites": [["Mn", "4c", 0.25, 0.25, 0], ["C", "8f", 0.044, 0.1622, 0.9503], ["C", "8f", 0.0516, 0.1529, 0.2707], ["C", "8f", 0.104, 0.282, 0.3395], ["C", "8f", 0.0847, 0.3592, 0.4232], ["C", "8f", 0.1098, 0.1744, 0.6998], ["C", "8f", 0.1346, 0.4792, 0.4799], ["C", "8f", 0.1752, 0.3303, 0.3195], ["C", "8f", 0.2206, 0.4527, 0.378], ["N", "8f", 0.0407, 0.1229, 0.5971], ["N", "8f", 0.123, 0.1905, 1.0033], ["N", "8f", 0.178, 0.2119, 0.791], ["N", "8f", 0.2006, 0.4721, 0.9564], ["H", "8f", 0.0612, 0.1354, 0.187], ["H", "8f", 0.0301, 0.328, 0.4429], ["H", "8f", 0.0842, 0.0634, 0.3351], ["H", "8f", 0.1209, 0.5412, 0.5452], ["H", "8f", 0.194, 0.2749, 0.256], ["H", "8f", 0.2742, 0.5053, 0.8606]], "relaxed_in": "r²SCAN+rVV10", "starting_structure": "a measured one from the Crystallography Open Database"}, "values": {"refractive_index_at_long_wavelengths": 1.71, "electronic_permittivity": 2.93, "refractive_index_at_589_nm": 1.74, "refractive_index_at_589_nm_by_polarisation": {"along c": 1.66, "along b": 1.67, "perpendicular to the bc plane": 1.88}, "birefringence_at_long_wavelengths": 0.205, "birefringence_at_589_nm": 0.221, "abbe_number": 32, "onset_of_direct_absorption_at_1_per_μm_eV": 4.01, "onset_above_band_gap_eV": 0.19, "onset_of_direct_absorption_at_10_per_μm_eV": 5.78, "direct_absorption_at_589_nm_per_μm": 0, "efficiency_of_an_ideal_solar_cell_0.5_μm_thick_by_direct_absorption_percent": 0.1}, "ground_state": {"method": "r²SCAN+rVV10", "program": "dft", "energy_above_hull_meV_per_atom": 234, "magnetic_order": "antiferromagnetic"}, "notes_on_the_results": {"notes": ["Every transition is moved up by 1.61 eV, which makes the least direct gap 3.83 eV, as in HSE06. That is also its band gap, to within 0.02 eV.", "The transition across r²SCAN+rVV10's least direct gap, at the zone-boundary point k = (0.5, 0.5, 0), is forbidden or nearly so: its Kane energy 2|p|²/m is under 0.01 eV. The first transition at that point whose mean Kane energy is 1 eV or more lies 2.58 eV higher.", "Some polarisation reaches 1 per μm at 3.99 eV, and each has done so by 4.92 eV. But they don't all reach it at once until 5.50 eV.", "Up to 11 eV, the mean ε₂, smoothed by 0.1 eV, has peaks of 0.13 at 4.1 eV, 5.2 at 7.1 eV and 2.2 at 8.7 eV.", "The remaining notes are on the crystal's structure and ground state.", "The crystal's relaxation moved far from the starting structure.", "Its volume ends 8% smaller and its cell's c ends 10% shorter than in the measured structure from which it began. The calculation leaves out thermal and zero-point expansion."]}, "run_times": {"this_property": ["HSE06 single point with band energies (74 atoms, 8 k-points, bands at 2 k-points, spin-polarised): 74 s on 32 vCPUs (AMD EPYC).", "r²SCAN+rVV10 single point with independent-particle optics (74 atoms, 48 k-points, 331 bands, k·p interpolation between the k-points, spin-polarised): 5.3 min on 16 vCPUs (AMD EPYC).", "r²SCAN+rVV10 single point with independent-particle optics (74 atoms, 48 k-points, 1 k-point for the optics, 108 empty bands, spin-polarised): 3.6 min on 16 vCPUs (AMD EPYC).", "Together these used 3.0 vCPU-hours."]}}